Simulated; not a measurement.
{"formula": "Sc8IrZn2", "space_group": "C2/m", "property": "magnetic moments under pressure", "method": {"name": "r²SCAN, from cells of slightly less and more volume with the shape and atoms relaxed, at 0 K", "program": "dft", "known_error": "In our tests of r²SCAN on three strongly magnetic metals, the net moment's fall with pressure was within 12% of the measured one in two of them, but three times too small in YFe₂, and in 29 crystals whose d ln m/d ln V was 1 or more, another meta-GGA found no magnetic order in half, and typically differed by a factor of two in the rest."}, "notes": ["The values leave out spin–orbit coupling."], "caution": "The crystal's structure or ground state is in some doubt; see the notes after the results.", "values": {"log_moment_slope_with_log_volume": 1.13, "hydrostatic_bulk_modulus_GPa": 75.2}, "structure": {"cell": {"a": 16.078, "b": 4.808, "c": 6.357, "beta": 110.28}, "sites": [["Sc", "4i", 0.0919, 0, 0.44], ["Sc", "4i", 0.1624, 0, 0.9671], ["Sc", "4i", 0.3044, 0, 0.7002], ["Sc", "4i", 0.4771, 0, 0.215], ["Ir", "2a", 0, 0, 0], ["Zn", "4i", 0.3213, 0, 0.2973]], "relaxed_in": "r²SCAN", "starting_structure": "a calculated one from the Alexandria database"}, "ground_state": {"method": "r²SCAN", "program": "dft", "energy_above_hull_meV_per_atom": 39, "magnetic_order": "ferromagnetic", "kind_of_order_is_decided_in_this_method": false}, "notes_on_the_results": {"notes": ["With 2% less and more volume (steps of 0.02 in ln V), and the shape and atoms relaxed, in the same magnetic order, the pressure changes by +1.56 and −1.44 GPa, which is a bulk modulus of 75.2 GPa. Each 1% of volume changes a by 0.33%, b by 0.35% and c by 0.30%, and the angles too.", "The integral of the spin density's size, which is 0.18 μB per atom, changes by −2.32% when squeezed and by +2.21% when stretched, so d ln m/d ln V is 1.13. The net moment changes by −0.026 and +0.024 μB per formula unit.", "The remaining notes are on the crystal's structure and ground state.", "The magnetic order is undecided, since the lowest states are too close to rank with confidence. DFT often gives a metal weak moments that the real one lacks, so this one's may not be real."]}, "run_times": {"this_property": ["r²SCAN relaxation in a fixed cell, 9 runs (11 atoms, 384 k-points, spin-polarised): from 72 s (2 steps) to 2.9 min (4 steps) on 16 vCPUs (Intel Xeon), summing to 20 min."]}}